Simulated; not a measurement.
{"formula": "Sn3N4", "space_group": "Fd-3m", "property": "relaxed structure and ground state", "method": {"name": "revPBE", "program": "dft", "in_general": "The crystal is relaxed with density functional theory in a plane-wave PAW code, using revPBE, a GGA functional, with spin. DFT starts from a learned potential's guess (PET-MAD or PET-OMat) where that lies near the starting structure, and from the starting structure too where the guess goes far. A few collinear magnetic orders are tried wherever a moment survives, and the relaxation keeps the starting symmetry unless such an order lowers it. All this is at 0 K, for perfectly ordered crystals, without zero-point energy, spin–orbit coupling, a Hubbard U or long-range dispersion forces."}, "values": {"volume_Å3_per_atom": 13.83, "density_g_per_cm3": 7.07, "formation_energy_eV_per_atom": 0.399, "band_gap_eV": 0.11, "least_direct_gap_eV": 0.11, "magnetic_order": "none"}, "structure": {"origin_choice": 2, "cell": {"a": 9.183}, "sites": [["Sn", "8a", 0.125, 0.125, 0.125], ["Sn", "16d", 0.5, 0.5, 0.5], ["N", "32e", 0.2591, 0.2591, 0.2591]], "relaxed_in": "revPBE", "starting_structure": "a calculated one from the Materials Project", "before_relaxation": {"space_group": "Fd-3m", "origin_choice": 2, "cell": {"a": 9.048}, "sites": [["Sn", "8a", 0.125, 0.125, 0.125], ["Sn", "16d", 0.5, 0.5, 0.5], ["N", "32e", 0.259, 0.259, 0.259]]}}, "notes_on_the_results": {"notes": ["Relaxed Sn₃N₄: space group Fd-3m, 14 atoms in the primitive cell, 13.83 Å³ per atom, 7.07 g/cm³", "Neighbours: Sn1 has 4 N at 2.13 Å [SnN₄ tetrahedron]. Sn2 has 6 N at 2.21 Å [SnN₆ octahedron, angles 86 to 94°]. N has 4 Sn (1 at 2.13 and 3 at 2.21 Å). The shortest Sn–Sn distance is 3.25 Å.", "Formation energy: 0.399 eV per atom, from grey Sn (space group Fd-3m) and N₂ molecules.", "Magnetism: no moments survive from a start with parallel spins.", "Band gap (revPBE): 0.11 eV, direct, at Γ."]}, "run_times": {"this_calculation": ["revPBE single point, 4 runs (14 atoms): from 3 s (4×4×4 k-mesh, light settings) to 4 s (4×4×4 k-mesh, spin-polarised, light settings) on 4 vCPUs (AMD EPYC), summing to 15 s.", "revPBE relaxation (14 atoms, 5×5×5 k-mesh, 5 steps): 5 s on 4 vCPUs (AMD EPYC).", "revPBE single point with band energies, 2 runs (14 atoms, 5×5×5 k-mesh): 3 s (bands at 2 k-points) and 5 s (bands at 47 k-points) on 4 vCPUs (AMD EPYC).", "Together these used 1.9 vCPU-minutes."]}}